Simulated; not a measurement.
{"formula": "Mg6Ni", "space_group": "P-1", "property": "orbital make-up of the electronic states", "method": {"name": "r²SCAN, with Löwdin's projections of the states", "program": "our DFT code", "known_error": "In our tests on 61 crystals, our DFT code and VASP agreed within 0.05 eV on a centre and 1 point on a share nine times in ten, but another choice of orbitals often changes a share by 10 to 60% of itself, and typically moves a centre by 0.1 eV, or by 0.3 for an early metal's d and 0.7 for a metal's p."}, "notes": ["Our DFT code projects the states on free atoms' orbitals, made orthogonal by Löwdin's method, and our own script averages over energy, so counts and shares are approximate.", "A shell's centre is the mean energy of the middle 80% of its filled states, over all its element's atoms, and its marks are the means around their 10% and 90% points. Its count includes its share of the bonds, so a formally empty shell has one too.", "Energies are from the Fermi level, and states are counted down to −12 eV. A shell may have gaps between its marks, so its centre is a mean and needn't be a level. Weight in a distant band can pull a mark far out, and the centre too.", "Densities of states are of both spins, and are converged to about 5%, except beside narrow peaks and in dips. Those at the Fermi level are averaged over about 0.1 eV, so beside a steep edge they take in its tail."], "caution": "Some of these results are doubtful; see the notes after them.", "values": {"filled_shells": {"Ni 3d": {"electrons_per_atom": 9.2, "centre_eV": -1.64, "lower_mark_eV": -2.3, "upper_mark_eV": -1.0}}, "states_at_the_fermi_level_per_eV_per_atom": 0.31, "mean_states_per_eV_per_atom_in_ranges_from_the_fermi_level": {"−1.5 to 0 eV": 0.59, "−0.3 to 0 eV": 0.32, "0 to 0.3 eV": 0.32, "0 to 1.5 eV": 0.39}, "shares_at_the_fermi_level_percent": {"Ni 3d": 19, "the rest": 81}, "states_at_the_fermi_level_per_eV_per_atom_of_its_element": {"Ni 3d": 0.41}}, "structure": {"cell": {"a": 5.645, "b": 5.69, "c": 8.699, "alpha": 80.72, "beta": 87.36, "gamma": 84.75}, "sites": [["Mg", "2i", 0.0576, 0.2726, 0.2526], ["Mg", "2i", 0.1596, 0.8046, 0.1248], ["Mg", "2i", 0.1926, 0.3324, 0.5879], ["Mg", "2i", 0.2992, 0.8378, 0.4715], ["Mg", "2i", 0.3086, 0.3866, 0.934], ["Mg", "2i", 0.4166, 0.9155, 0.8055], ["Ni", "2i", 0.4344, 0.473, 0.3204]], "relaxed_in": "r²SCAN", "starting_structure": "a calculated one from the Open Quantum Materials Database"}, "ground_state": {"method": "r²SCAN", "program": "our DFT code", "energy_above_hull_meV_per_atom": 31, "magnetic_order": "none"}, "notes_on_the_results": {"notes": ["Within 1.5 eV of the Fermi level the density of states, per eV and atom and averaged over about 0.1 eV, is highest (1.62) at the lower end of that range. Within 1.5 eV of the Fermi level it is lowest (0.30) at −0.05 eV.", "The rest of the states lies in shells that aren't named, such as most elements' outer s, or in no orbital, as between the atoms. At the Fermi level it is so large that the named shells are a poor description. Most metals' empty p shells aren't projected on, so their neighbours' counts and shares take in part of that weight."]}, "run_times": {"this_property": ["Our DFT code, r²SCAN single point with density of states (14 atoms, 196 k-points, 1,152-point k-mesh for the density of states): 79 s on 16 vCPUs (AMD EPYC)."]}}